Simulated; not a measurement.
{"formula": "RbLi3Zn4F12", "space_group": "Im-3", "property": "electric field gradients and quadrupole couplings", "method": {"name": "r²SCAN", "program": "dft", "known_error": "In our tests on 74 crystals, 83 quadrupole couplings of various elements lay typically 10% from the measured ones, and within 25% four times in five, though small ones can be far off."}, "notes": ["The gradients are for atoms at rest. Vzz is the tensor's principal value of largest size. A coupling is the size of eQVzz/h, for the isotope's tabulated quadrupole moment Q (Stone, IAEA, INDC(NDS)-0833, 2021).", "The remaining notes are on the crystal's structure and ground state.", "The gap of a halide in r²SCAN is typically 25 to 35% too narrow, by our tests."], "values": {"sites": {"Rb": {"Vzz_1e21_V_per_m2": 0.0}, "Li": {"Vzz_1e21_V_per_m2": 0.29, "asymmetry": 0.08, "isotope": "7Li", "quadrupole_coupling_size_MHz": 0.281, "highest_NQR_line_MHz": 0.141}, "Zn": {"Vzz_1e21_V_per_m2": 1.46, "asymmetry": 0.0, "Vzz_axis": "along ⟨111⟩", "isotope": "67Zn", "quadrupole_coupling_size_MHz": 4.31, "highest_NQR_line_MHz": 1.29}, "F": {"Vzz_1e21_V_per_m2": 7.8, "asymmetry": 0.52}}}, "structure": {"cell": {"a": 7.642}, "sites": [["Rb", "2a", 0, 0, 0], ["Li", "6b", 0, 0.5, 0.5], ["Zn", "8c", 0.25, 0.25, 0.25], ["F", "24g", 0, 0.1822, 0.3152]], "relaxed_in": "r²SCAN", "starting_structure": "a calculated one from the Alexandria database"}, "ground_state": {"method": "r²SCAN", "program": "dft", "energy_above_hull_meV_per_atom": 44, "magnetic_order": "none"}, "notes_on_the_results": {"notes": ["Among the atoms of Zn, Vzz lies along 4 different directions."]}, "run_times": {"this_property": ["r²SCAN single point with electric field gradients (20 atoms, 6×6×6 k-mesh): 10 s on 4 vCPUs (Intel Xeon)."]}}